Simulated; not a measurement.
{"formula": "Rb2Pu3O8(SeO3)2", "space_group": "P-1", "property": "band gap", "method": {"name": "HSE06, without phonons or spin–orbit coupling", "program": "dft", "known_error": "We have no test on such magnets, and in our tests on four magnetic dioxides of actinides HSE06 missed the measured gap by 0.3 eV on average."}, "notes": ["The least direct gap is taken within one spin.", "Spin–orbit coupling, which is left out, splits a partly filled f shell, and may change this gap markedly.", "Coordinates of k are in the reciprocal axes of the conventional cell.", "The remaining notes are on the crystal's structure and ground state.", "A partly filled 5f shell has several states in r²SCAN, and a calculation can end in one that is up to 0.1 eV per atom above the lowest, with another gap and another ranking of the magnetic orders.", "r²SCAN puts the filled 5f levels of plutonium too high and the empty ones too low, so the real gap may be much wider than r²SCAN's, as it was by 1.5 to 2 eV in our tests of three dioxides.", "r²SCAN can choose the wrong magnetic order, or give one to a crystal that really has none."], "caution": "The crystal's structure or ground state is in some doubt; see the notes after the results.", "structure": {"cell": {"a": 6.941, "b": 7.173, "c": 8.452, "alpha": 108.56, "beta": 100.35, "gamma": 101.68}, "sites": [["Rb", "2i", 0.2825, 0.6427, 0.1776], ["Pu", "1a", 0, 0, 0], ["Pu", "2i", 0.4055, 0.8096, 0.7776], ["Se", "2i", 0.1498, 0.3131, 0.4342], ["O", "2i", 0.0392, 0.7114, 0.7395], ["O", "2i", 0.0677, 0.2043, 0.9266], ["O", "2i", 0.2805, 0.5612, 0.4908], ["O", "2i", 0.3127, 0.9667, 0.016], ["O", "2i", 0.2787, 0.1787, 0.3105], ["O", "2i", 0.3735, 0.0003, 0.6932], ["O", "2i", 0.4295, 0.61, 0.8543]], "relaxed_in": "r²SCAN", "starting_structure": "a guess, made by putting other elements into another crystal's structure, and relaxing or resizing it with learned potentials"}, "values": {"band_gap_eV": 2.71, "gap_type": "indirect", "valence_top_at": "Γ", "conduction_bottom_at": "zone-boundary point k = (0.5, 0, 0)", "least_direct_gap_eV": 2.78, "least_direct_gap_at": "Γ", "band_gap_with_spin_orbit_eV": null}, "ground_state": {"method": "r²SCAN", "program": "dft", "energy_above_hull_meV_per_atom": 0, "band_gap_eV": 1.1, "band_gap_with_spin_orbit_eV": 1.06, "magnetic_order": "ferromagnetic", "kind_of_order_is_decided_in_this_method": false}, "notes_on_the_results": {"notes": ["Both edges belong to the majority spin.", "HSE06 with spin–orbit coupling isn't set up here for magnets. The change that the coupling makes in r²SCAN would leave a gap of 2.67 eV, but what it does to this partly filled shell there needn't hold in HSE06.", "The remaining notes are on the crystal's structure and ground state.", "The crystal's relaxation moved far from the starting structure.", "The ground state's moments on plutonium are the spins alone, without the orbital moments that spin–orbit coupling brings. The real moments on plutonium, and their order, may be quite different, or they may vanish.", "The magnetic order is undecided, since the lowest states are too close to rank with confidence.", "The gap depends on the order: in r²SCAN and on the same k-points, another state, with opposed spins and no net moment, has a gap that is 0.05 eV wider."]}, "run_times": {"this_property": ["HSE06 single point with band energies, 2 runs (21 atoms, 3×3×3 k-mesh, bands at 7 k-points, spin-polarised): 15 to 17 min each on 16 vCPUs (Intel Xeon).", "PBEsol+U single point, 2 runs (21 atoms, 8 k-points, spin-polarised): 45 s to 4.5 min each on 4 vCPUs (Intel Xeon).", "PBEsol+U search for the lowest filling of the orbitals (21 atoms, 8 k-points, spin-polarised, light settings): 7.0 min on 4 vCPUs (Intel Xeon).", "Together these used 9.4 vCPU-hours."]}}